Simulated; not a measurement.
{"formula": "BiCrO4Cl", "space_group": "C2/m", "property": "refractive index and optical absorption", "method": {"name": "r²SCAN by independent particles, moved to HSE06's gap, without excitons, local fields, phonons or spin–orbit coupling", "program": "dft", "known_error": "In our tests on 54 crystals with direct gaps over 1.2 eV, it missed the refractive index measured below the gap by 3% on average, while Abbe numbers were about a quarter too high, and absorption near the edge was often only half the measured."}, "notes": ["If p, d or f levels of Bi form a band edge, spin–orbit coupling mixes them, which can brighten a weak or forbidden transition, though not one that parity forbids.", "The chromate ion also absorbs light below this gap, by an excitation within the ion, so the gap is no edge of absorption. The onsets and the Abbe number are then too high, and the index too low.", "The onsets share the error of HSE06's gap. We have no test on chromates, and in our tests on 35 oxides of other early transition metals with wide gaps, HSE06 lay 1.0 eV above the measured edge of absorption on average.", "Coordinates of k are in the reciprocal axes of the conventional cell.", "The remaining notes are on the crystal's structure and ground state.", "With spin–orbit coupling a gap in r²SCAN is usually too narrow, so it needn't be nearer the real one than the gap without."], "caution": "Some of these results are doubtful; see the notes after them.", "structure": {"cell": {"a": 10.165, "b": 7.238, "c": 6.764, "beta": 105}, "sites": [["Bi", "4i", 0.216, 0, 0.1339], ["Cr", "4i", 0.3609, 0, 0.7282], ["Cl", "4i", 0.0176, 0, 0.7607], ["O", "4i", 0.2779, 0, 0.4867], ["O", "4i", 0.4782, 0, 0.2494], ["O", "8j", 0.1835, 0.319, 0.1507]], "relaxed_in": "r²SCAN", "starting_structure": "a calculated one from the Alexandria database"}, "values": {"refractive_index_at_long_wavelengths": 2.27, "electronic_permittivity": 5.15, "refractive_index_at_589_nm": 2.4, "refractive_index_at_589_nm_by_polarisation": {"along b": 2.28, "at 3° from c": 2.45, "nearly perpendicular to the bc plane": 2.48}, "birefringence_at_long_wavelengths": 0.178, "birefringence_at_589_nm": 0.201, "abbe_number": 12, "onset_of_direct_absorption_at_1_per_μm_eV": 3.36, "onset_above_band_gap_eV": 0.19, "onset_of_direct_absorption_at_10_per_μm_eV": 3.52, "direct_absorption_at_589_nm_per_μm": 0, "efficiency_of_an_ideal_solar_cell_0.5_μm_thick_by_direct_absorption_percent": 1.8}, "ground_state": {"method": "r²SCAN", "program": "dft", "energy_above_hull_meV_per_atom": 0, "magnetic_order": "none"}, "notes_on_the_results": {"notes": ["Every transition is moved up by 0.85 eV, which makes the least direct gap 3.35 eV, as in HSE06. The band gap in HSE06 is 3.17 eV, and without phonons nothing is absorbed between the two.", "The transition across r²SCAN's least direct gap, at a point near k = (0.55, 0, 0.08), is weak: its Kane energy 2|p|²/m is 0.08 eV, as a mean over polarisations. The first transition at that point whose mean Kane energy is 1 eV or more lies 2.05 eV higher.", "The polarisations' onsets lie close together: their spread, from where one reaches 1 per μm to where all do, is 0.07 eV.", "Up to 10 eV, the mean ε₂, smoothed by 0.1 eV, has peaks of 5.6 at 4.3 eV, 7.2 at 5.8 eV and 5.8 at 7.7 eV.", "Sunlight (AM1.5G) offers 1.1 mA/cm² above the band gap of 3.17 eV, of which a film 500 nm thick on a mirror, with no reflection at its front, absorbs 0.7 by direct transitions. With only the radiative loss of a perfect absorber with that gap, a film's efficiency would be 1.8%.", "Spin–orbit coupling, which is left out, narrows the least direct gap by 0.16 eV, and may move the onsets by as much.", "The remaining notes are on the crystal's structure and ground state.", "Without spin–orbit coupling, a wide gap in r²SCAN of an oxide of Bi is typically within about 10% of the measured edge of absorption."]}, "run_times": {"this_property": ["HSE06 single point with band energies (14 atoms, 48 k-points, bands at 7 k-points): 12 s on 16 vCPUs (AMD EPYC).", "r²SCAN single point with independent-particle optics (14 atoms, 72 k-points, 119 bands, k·p interpolation between the k-points): 78 s on 4 vCPUs (Intel Xeon).", "r²SCAN single point with independent-particle optics (14 atoms, 72 k-points, 1 k-point for the optics, 32 empty bands): 36 s on 4 vCPUs (Intel Xeon).", "Together these used 11 vCPU-minutes."]}}